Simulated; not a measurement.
{"fragment": "N", "formula": "N", "face": "tetragonal MoSi₂(110)", "about": "Part of a network of reactions for the thermal atomic layer deposition of MoSi2 on itself. The slab was cut from the crystal at rev-vdW-DF2's lattice (a = 3.215, c = 7.867 Å), and is 6.8 Å thick, with its lowest 50% of atoms held and Mo and Si outermost. In rev-vdW-DF2 its surface energy is 8% above that of the lowest face that was tried, (112), at chemical potentials midway between those of the film's equilibria with its two neighbouring solids. In rev-vdW-DF2's tests of this slab with Cl, CO and an adatom, a finer k-mesh than the energies' moved an energy of adsorption by up to 0.005 eV (0.2%), a wider cell (where the site was the same) by 0.007 eV (0.3%), and more held layers by 0.04 eV (2.1%), where the percentages are of those energies' mean size. The film is taken to be this form of the crystal, though it may grow in another, or be amorphous.", "method": "Plane-wave PAW DFT. rev-vdW-DF2 made the structures and vibrations, from starts that learned potentials proposed, and r²SCAN+rVV10, optB88-vdW and RPBE are single points on those structures. optB88-vdW is close kin to rev-vdW-DF2, so their agreement shows little, and RPBE has no dispersion, so it binds large fragments too weakly. A star marks what is adsorbed. Each fragment is alone in its cell on a clean face, where a film that grows is crowded and rough. Energies are electronic, with no zero-point energy unless they say so. The slab is Mo28Si56, with its lowest 42 atoms held, in a cell of 1.25 nm² by 20 Å, with a dipole correction. Its k-mesh is 2×2 shifted for structures and 3×3 for energies, which are extrapolated from a Gaussian smearing of 0.2 eV. Each energy had a search for lower electronic states. rev-vdW-DF2's also tested for a magnet, and the other methods have spin only where it found one. Free molecules and solids were relaxed in rev-vdW-DF2 too, in cells and meshes of their own, and each method has one cutoff for them and the slab. Atoms count as bonded within 1.22 times the sum of their covalent radii plus 0.1 Å, and hollows of different stacking aren't told apart. Wavenumbers are with the slab held still, so by the reduced mass the stretch of a bond to one of its atoms is too low, by up to about half where that atom is much the lighter.", "search": "The learned potential PET-MAD relaxed 32 starts, which were made by docking it at random sites. Another learned potential relaxed 48 more starts. DFT relaxed 2 of the proposed structures.", "known_errors": ["Against 9 binding energies of H, O and small molecules on Ru, Rh and Ir, derived from measurements, the mean absolute error was 0.33 eV (29% of the mean size) in rev-vdW-DF2, 0.49 (43%) in r²SCAN+rVV10, 0.33 (29%) in optB88-vdW and 0.29 (25%) in RPBE. In rev-vdW-DF2, all of them were too strong. RPBE's error is mostly that of NH₃ and two alkanes, which it binds too weakly or not at all. In rev-vdW-DF2, 7 differences between them of over 0.2 eV (0.61 on average) were 25% off, and 100% had the right sign. So rev-vdW-DF2 missed our pass mark (0.2 eV and 25%, with differences under 50% off and 85% right in sign). Trends between faces are barely tested. No measured case had a halogen, a precursor or a large ligand, or was on Mo or a compound.", "A random 75 early fragments were searched again, about three times as hard and from another seed. In rev-vdW-DF2 that found a state over 0.1 eV lower (3% of a mean formation energy) in 6 of them, by at most 0.8 eV. The larger ones among them had had about 50 to 65 starts on PET-MAD, where later ones have 112."], "formation_energy_eV": {"reaction": "NH3(g) → N* + 1.5 H2(g)", "rev-vdW-DF2": -0.52, "r²SCAN+rVV10": -0.6, "optB88-vdW": -0.61, "RPBE": -0.08, "range": "0.53 eV, 117% of their mean size (0.09 eV without RPBE)", "signs": "agree"}, "in_rev-vdW-DF2": {"bonded": "N to 2 Mo and 2 Si", "bonds_to_the_slab_Å": {"N1–Si(s)": [1.74, 1.75], "N1–Mo(s)": [2.4, 2.4]}, "bader_charge_e": -1.98, "work_function_eV": {"clean": 4.45, "with_it": 4.57}, "d_band_centre_of_the_bonded_atoms_when_clean_eV": -0.11, "largest_move_of_a_slab_atom_Å": 0.23, "wavenumbers_cm-1": "211 476 748", "poses_and_their_eV_above_it_on_the_structures_mesh": [["N to 2 Mo and 2 Si", 0.0], ["N to 2 Mo and 2 Si", 0.4]], "structure_Å": "N1 0.00 0.00 0.80; Si(s) -0.48 1.47 0.00; Si(s) 0.48 -1.47 0.00; Mo(s) 2.09 0.75 -0.11; Mo(s) -2.09 -0.75 -0.11"}, "run_times": ["a search for a fragment's poses with the learned potential PET-MAD (85 atoms): 67 s on 16 vCPUs (Intel Xeon).", "relaxations with a learned potential, and not DFT (85 atoms): 5 s on one shared H100.", "rev-vdW-DF2 relaxation of a slab, 3 runs (84 to 85 atoms): 23 to 185 s each on 16 vCPUs (AMD EPYC, Intel Xeon).", "rev-vdW-DF2 single point on a slab, with a search for lower electronic states, 3 runs (84 to 85 atoms): 59 to 404 s each on 16 vCPUs (AMD EPYC, Intel Xeon).", "r²SCAN+rVV10 single point on a slab, with a search for lower electronic states, 2 runs (84 to 85 atoms): 133 to 240 s each on 16 vCPUs (AMD EPYC, Intel Xeon).", "optB88-vdW single point on a slab, with a search for lower electronic states, 2 runs (84 to 85 atoms): 28 to 95 s each on 16 vCPUs (AMD EPYC, Intel Xeon).", "RPBE single point on a slab, with a search for lower electronic states, 2 runs (84 to 85 atoms): 23 to 38 s each on 16 vCPUs (AMD EPYC, Intel Xeon).", "rev-vdW-DF2 force constants of an adsorbate by finite differences in the DFT code (85 atoms): 98 s on 16 vCPUs (AMD EPYC)."]}